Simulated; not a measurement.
{"formula": "In7Te10", "space_group": "R32", "property": "relaxed structure and formation energy", "method": {"name": "r²SCAN+rVV10", "program": "dft", "known_error": "On compounds with a large volume per atom in our tests, it missed measured formation enthalpies by 0.06 eV per atom and volumes by 1.7% on average. Its competing phases and elements may have used any of our builds. Put on one zero, their energies agreed within 0.13 meV per atom in nine of ten, but about one magnetic run in fifty ended in another state."}, "notes": ["A learned potential took the relaxation's first steps, and DFT finished it. No distortion of lower symmetry was looked for, except any that an order of spins or orbitals brings, so the crystal may be unstable against one.", "The values with spin–orbit coupling rest on a further run, with no atom moved. All the others leave it out.", "The hull is built from a list of measured and predicted phases of these elements, in the same method. Most of those were relaxed by a learned potential and then loosely by DFT, which in a few left the potential's cell as it was.", "A label such as In1 counts that element's sites, in the structure's order.", "The formation energy is relative to fcc In and trigonal Te.", "Our list of phases has no other structure of this formula, so none was compared.", "The gap in r²SCAN+rVV10 is typically 20 to 30% too narrow, by our tests.", "With spin–orbit coupling a gap in r²SCAN+rVV10 is usually too narrow, so it needn't be nearer the real one than the gap without."], "caution": "Some of these results are doubtful; see the notes after them.", "structure": {"cell": {"a": 14.998, "c": 19.016}, "sites": [["In", "6c", 0, 0, 0.073], ["In", "18f", -0.001, 0.5789, 0.2512], ["In", "18f", 0.0833, 0.8884, 0.2699], ["Te", "6c", 0, 0, 0.3362], ["Te", "9d", 0.402, 0, 0], ["Te", "9e", 0.8366, 0, 0.5], ["Te", "18f", 0.0297, 0.5642, 0.398], ["Te", "18f", 0.0444, 0.1933, 0.1299]], "relaxed_in": "r²SCAN+rVV10", "before_relaxation": {"source": "a measured one from the Crystallography Open Database", "space_group": "R32", "cell": {"a": 14.873, "c": 18.91}, "sites": [["In", "6c", 0, 0, 0.073], ["In", "18f", 0.0004, 0.5784, 0.2514], ["In", "18f", 0.0849, 0.8894, 0.2698], ["Te", "6c", 0, 0, 0.3359], ["Te", "9d", 0.3999, 0, 0], ["Te", "9e", 0.8383, 0, 0.5], ["Te", "18f", 0.03, 0.565, 0.3987], ["Te", "18f", 0.0432, 0.1934, 0.1296]]}}, "values": {"formation_energy_eV_per_atom": -0.424, "energy_above_hull_meV_per_atom": 0, "cohesive_energy_eV_per_atom": 2.99, "band_gap_eV": 1.35, "gap_is_direct": false, "least_direct_gap_eV": 1.37, "density_g_per_cm3": 5.59, "volume_Å3_per_atom": 36.32, "magnetic_order": "none", "formation_energy_with_spin_orbit_eV_per_atom": -0.42, "band_gap_with_spin_orbit_eV": 1.24, "least_direct_gap_with_spin_orbit_eV": 1.24, "dimensions_of_bonding": 3, "is_polar": false, "nearest_neighbours_Å": {"In–Te": 2.74, "In–In": 2.78}, "neighbours": {"In1": "1 In at 2.78 Å and 3 Te at 2.84 Å [InTe₃, with angles of 106°]", "In2 and In3": "4 Te at 2.74 to 2.87 Å [InTe₄ tetrahedron, angles 95 to 127°]", "Te1, Te4 and Te5": "3 In at 2.83 to 2.87 Å", "Te2 and Te3": "2 In at 2.74 Å (92 to 104° apart)"}, "lowest_mixture_of_other_formulas": [{"formula": "In2Te3", "space_group": "Cc", "share_of_atoms": 0.882, "formation_energy_eV_per_atom": -0.42, "structure_is_from": "our own calculations"}, {"formula": "InTe", "space_group": "R3m", "share_of_atoms": 0.118, "formation_energy_eV_per_atom": -0.439, "structure_is_by_analogy": true}], "energy_above_that_mixture_meV_per_atom": -2}, "measured": ["Measured at an unlisted temperature: a = 14.873 Å and c = 18.910 Å (Zeitschrift für Kristallographie 210, 57, 1995; COD 8104085). The relaxed volume is 2.3% larger. In the measured cell, the relaxed fractional coordinates put every atom within 0.04 Å of its measured place.", "Measured: volume 35.52 Å³/atom (diffraction)."], "notes_on_the_results": {"notes": ["Through its 3 Te, In1 shares corners with 6 In (In–Te–In 104 to 105°). Through its 4 Te, In2 shares an edge with 1 In, and corners with 5 In (In–Te–In 92 to 104°). Through its 4 Te, In3 shares corners with 7 In (In–Te–In 92 to 105°).", "The relaxed crystal is itself among the listed phases, one from the Materials Project, and the Materials Project or the COD lists a sample in its space group.", "No moments survive from a start with parallel spins.", "The band gap is indirect, from a point near k = (0.33, 0, 0) to Γ. At their nearest, the two edges' k-points lie 0.16 Å⁻¹ apart. The least direct gap lies at Γ. Here k is in the reciprocal axes of the conventional cell.", "Its band edges weren't searched for again with spin–orbit coupling, so its gap with that may be too wide."]}, "run_times": {"relaxation_and_ground_state": ["The learned potential PET-MAD, first guess at the structure, which DFT may not use (34 atoms): 11 s on 4 vCPUs (AMD EPYC).", "r²SCAN+rVV10 single point (34 atoms, 3×3×3 k-mesh, spin-polarised): 28 s on 16 vCPUs (AMD EPYC).", "r²SCAN+rVV10 single point (34 atoms, 9 k-points): 32 s on 4 vCPUs (AMD EPYC).", "r²SCAN+rVV10 relaxation, 2 runs (34 atoms): 28 s (32 k-points, 2 steps) and 71 s (3×3×3 k-mesh, 9 steps) on 16 vCPUs.", "r²SCAN+rVV10 single point with band energies, 3 runs (34 atoms, 3×3×3 k-mesh): from 35 s (bands at 25 k-points) to 60 s (bands at 31 k-points) on 16 vCPUs (AMD EPYC), summing to 2.2 min.", "r²SCAN+rVV10+SOC single point with band energies (34 atoms, 9 k-points, bands at 9 k-points): 64 s on 16 vCPUs (AMD EPYC).", "Together these used 89 vCPU-minutes."]}}